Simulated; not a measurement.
{"formula": "Pt7In3", "space_group": "C2/m", "property": "orbital make-up of the electronic states", "method": {"name": "r²SCAN, with Löwdin's projections of the states", "program": "our DFT code", "known_error": "In our tests on 61 crystals, our DFT code and VASP agreed within 0.05 eV on a centre and 1 point on a share nine times in ten, but another choice of orbitals often changes a share by 10 to 60% of itself, and typically moves a centre by 0.1 eV, or by 0.3 for an early metal's d and 0.7 for a metal's p."}, "notes": ["Our DFT code projects the states on free atoms' orbitals, made orthogonal by Löwdin's method, and our own script averages over energy, so counts and shares are approximate.", "A shell's centre is the mean energy of the middle 80% of its filled states, over all its element's atoms, and its marks are the means around their 10% and 90% points. Its count includes its share of the bonds, so a formally empty shell has one too.", "Energies are from the Fermi level, and states are counted down to −12 eV, or −17 for In 5s and In 5p. A shell may have gaps between its marks, so its centre is a mean and needn't be a level. Weight in a distant band can pull a mark far out, and the centre too.", "Densities of states are of both spins, and are converged to about 5%, except beside narrow peaks and in dips. Those at the Fermi level are averaged over about 0.1 eV, so beside a steep edge they take in its tail.", "The rest of the states lies in shells that aren't named, such as most elements' outer s, or in no orbital, as between the atoms. Most metals' empty p shells aren't projected on, so their neighbours' counts and shares take in part of that weight.", "These states are calculated without spin–orbit coupling, which would split In 5p and Pt 5d."], "caution": "The crystal's structure or ground state is in some doubt; see the notes after the results.", "values": {"filled_shells": {"Pt 5d": {"electrons_per_atom": 9.0, "centre_eV": -3.12, "lower_mark_eV": -5.4, "upper_mark_eV": -1.0}, "In 5s": {"electrons_per_atom": 1.1, "centre_eV": -6.76, "lower_mark_eV": -9.4, "upper_mark_eV": -1.3}, "In 5p": {"electrons_per_atom": 2.1, "centre_eV": -4.68, "lower_mark_eV": -7.9, "upper_mark_eV": -1.4}}, "states_at_the_fermi_level_per_eV_per_atom": 0.51, "mean_states_per_eV_per_atom_in_ranges_from_the_fermi_level": {"−1.5 to 0 eV": 0.87, "−0.3 to 0 eV": 0.64, "0 to 0.3 eV": 0.39, "0 to 1.5 eV": 0.32}, "shares_at_the_fermi_level_percent": {"Pt 5d": 75, "In 5p": 11, "In 5s": 4, "the rest": 10}, "states_at_the_fermi_level_per_eV_per_atom_of_its_element": {"Pt 5d": 0.54, "In 5s": 0.069, "In 5p": 0.19}}, "structure": {"cell": {"a": 14.574, "b": 4.07, "c": 5.725, "beta": 103.7}, "sites": [["Pt", "2a", 0, 0, 0], ["Pt", "4i", 0.201, 0, 0.6107], ["Pt", "4i", 0.3953, 0, 0.1828], ["Pt", "4i", 0.4025, 0, 0.6876], ["In", "2c", 0, 0, 0.5], ["In", "4i", 0.1945, 0, 0.1214]], "relaxed_in": "r²SCAN", "starting_structure": "a calculated one, made by putting other elements into a structure from the Materials Project or the Crystallography Open Database and relaxing it with the learned potential PET-OMat"}, "ground_state": {"method": "r²SCAN", "program": "our DFT code", "energy_above_hull_meV_per_atom": 38, "magnetic_order": "none"}, "notes_on_the_results": {"notes": ["Within 1.5 eV of the Fermi level the density of states, per eV and atom and averaged over about 0.1 eV, is highest (1.51) at −1.40 eV. Within 1.5 eV of the Fermi level it is lowest (0.24) at +0.75 eV.", "The remaining notes are on the crystal's structure and ground state.", "Learned potentials relaxed some other structures of this formula and put them higher, and DFT didn't calculate them, so one may still be lower."]}, "run_times": {"this_property": ["Our DFT code, r²SCAN single point with density of states (10 atoms, 567 k-points, 3,468-point k-mesh for the density of states): 78 s on 16 vCPUs (AMD EPYC)."]}}